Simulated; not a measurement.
{"formula": "AsTeSe", "space_group": "C2/m", "property": "lattice thermal conductivity", "of": {"temperature_K": 300}, "method": {"name": "harmonic phonons by finite displacements in r²SCAN+rVV10", "program": "Our DFT code for the forces and phonopy 4.13 for the interpolation, with our own scripts for the force constants and sums", "known_error": "In our tests of r²SCAN, 11 of 136 crystals with a measured structure had an imaginary mode, and in 7 crystals whose lowest mode was at 20i to 73i cm⁻¹, VASP's lay within 9 cm⁻¹ of it."}, "notes": ["Wavevectors q are in the reciprocal axes of the conventional cell.", "The values leave out spin–orbit coupling.", "The remaining notes are on the crystal's structure and ground state.", "The ground state's two gaps alone don't show whether spin–orbit coupling has inverted the bands.", "With spin–orbit coupling a gap in r²SCAN+rVV10 is usually too narrow, unless the bands are inverted, so it needn't be nearer the real one than the gap without."], "caution": "Some of these results are doubtful; see the notes after them.", "values": {"conductivity_W_per_m_K": null}, "structure": {"cell": {"a": 11.079, "b": 3.993, "c": 7.98, "beta": 106.28}, "sites": [["As", "4i", 0.1272, 0, 0.3415], ["Te", "4i", 0.373, 0, 0.9167], ["Se", "4i", 0.3496, 0, 0.4028]], "relaxed_in": "r²SCAN+rVV10", "starting_structure": "a calculated one from the Alexandria database"}, "ground_state": {"method": "r²SCAN+rVV10", "program": "our DFT code", "energy_above_hull_meV_per_atom": 38, "magnetic_order": "none"}, "notes_on_the_results": {"notes": ["No conductivity was calculated, since the Boltzmann equation needs every phonon to be real.", "There are imaginary modes at 4 of the 6 wavevectors that were calculated. The lowest calculated mode is 53i cm⁻¹ at q = (1, 0, 1/2). It has 73% of its kinetic energy on As and 22% on Se, and moves the atoms mostly along b. As moves furthest. So the crystal would distort at 0 K, unless zero-point motion prevents it. Heat can make such a structure stable, which harmonic phonons can't show.", "The remaining notes are on the crystal's structure and ground state.", "In r²SCAN+rVV10, a gap as narrow as this crystal's is often half the real one, or less."]}, "run_times": {"this_property": ["Our DFT code, r²SCAN+rVV10 single point, 49 runs: from 11 s (6 atoms, 336 k-points) to 39 s (12 atoms, 168 k-points) on 16 vCPUs (AMD EPYC), summing to 21 min.", "Our DFT code, r²SCAN DFPT permittivity and Born charges with their ground state (6 atoms, 240 k-points, 1,050-point k-mesh for the density and further k-points of its own for the field's response): 88 s on 16 vCPUs (AMD EPYC).", "phonopy, phonon spectrum and thermal properties from given force constants (6 atoms): 2 s on 4 vCPUs (AMD EPYC).", "phonopy, phonon density of states from given force constants (6 atoms): 2 s on 4 vCPUs (AMD EPYC).", "Together these used 6.0 vCPU-hours."]}}